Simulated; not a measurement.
{"formula": "VOTe", "space_group": "Pmmn", "property": "electric field gradients and quadrupole couplings", "method": {"name": "r²SCAN+rVV10", "program": "dft", "known_error": "In our tests on 74 crystals, none a known magnet or with a U, 83 quadrupole couplings lay typically 10% from the measured ones, but small ones can be far off, and in four salts with nearly degenerate d orbitals Fe's Mössbauer splittings were mostly 1.6 to 3 times too large."}, "notes": ["The gradients are for atoms at rest. Vzz is the tensor's principal value of largest size. A coupling is the size of eQVzz/h, for the isotope's tabulated quadrupole moment Q (Stone, IAEA, INDC(NDS)-0833, 2021).", "Spin–orbit coupling is left out, which can move the gradients at and beside Te. In our tests it moved some heavy elements' by next to nothing, and Bi's in Bi₂Se₃ by over half.", "The gradients are those of the magnetic state, whose order, uneven filling of the orbitals or slight distortion can give a site a gradient or an asymmetry that the structure's symmetry forbids. Where it makes a site's atoms differ, the largest is given. An NQR line leaves out the hyperfine field of that order, which would split it.", "The remaining notes are on the crystal's structure and ground state.", "Without a U, r²SCAN+rVV10 can turn an insulating oxide or halide with moments into a metal.", "r²SCAN+rVV10 can give a metal moments that are too large, or that the real one lacks, and can choose the wrong order."], "caution": "Some of these results are doubtful; see the notes after them.", "structure": {"origin_choice": 2, "cell": {"a": 3.228, "b": 3.567, "c": 9.137}, "sites": [["V", "2a", 0.25, 0.25, 0.1135], ["O", "2b", 0.25, 0.75, 0.0086], ["Te", "2a", 0.25, 0.25, 0.6878]], "relaxed_in": "r²SCAN+rVV10", "starting_structure": "a calculated one from the Alexandria database"}, "values": {"sites": {"V": {"Vzz_1e21_V_per_m2": 1.53, "asymmetry": 0.97, "isotope": "51V", "quadrupole_coupling_size_MHz": 1.92, "highest_NQR_line_MHz": 0.37}, "O": {"Vzz_1e21_V_per_m2": 1.13, "asymmetry": 0.22, "isotope": "17O", "quadrupole_coupling_size_MHz": 0.702, "highest_NQR_line_MHz": 0.209}, "Te": {"Vzz_1e21_V_per_m2": 34.6, "asymmetry": 0.74}}}, "ground_state": {"method": "r²SCAN+rVV10", "program": "dft", "energy_above_hull_meV_per_atom": 167, "magnetic_order": "ferromagnetic", "kind_of_order_is_decided_in_this_method": false}, "notes_on_the_results": {"notes": ["By Löwdin's projections, V's d orbitals hold 3.49 electrons, and dxy + dx²−y² − (dxz + dyz)/2 − dz² is +0.18, with z along the axis of Vzz. These counts move charge from anions to cations, so they compare only between sites with like neighbours, and to about 0.03 electron. A positive imbalance makes Vzz more positive, but uneven p orbitals, which aren't counted, often outweigh it.", "At O and Te, a coarser mesh of k-points may change the gradient by up to a quarter, or by 0.04 × 10²¹ V/m² where it is small.", "Where the asymmetry is near 1, Vzz's sign and axis say little.", "The remaining notes are on the crystal's structure and ground state.", "The crystal's relaxation began in space group P4/nmm with 6 atoms in the primitive cell, and didn't keep that symmetry.", "The magnetic order is undecided, since the lowest states are too close to rank with confidence."]}, "run_times": {"this_property": ["r²SCAN+rVV10 single point with electric field gradients, 2 runs (12 atoms, spin-polarised): 53 s (400 k-points) and 81 s (840 k-points) on 16 vCPUs (AMD EPYC).", "r²SCAN+rVV10 single point (12 atoms, 400 k-points, spin-polarised): 50 s on 16 vCPUs (AMD EPYC).", "Together these used 49 vCPU-minutes."]}}